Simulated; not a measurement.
{"material": "amorphous SiO₂/largely crystalline HfO₂ with an oxide layer of 75% Be and 25% Ga", "family": "dipole layers between amorphous silica and largely crystalline hafnia", "design": {"dopant": "Ga", "codopant": "Be", "share": 75}, "added_cations_1e14_per_cm2": {"Be": 5.44, "Ga": 1.81}, "method": "Learned potentials made this structure. NEP89 quenched the two films, and PET-MAD relaxed them, and then, with every mass set to 25 u, melted the middle of the stack at 5000 K, held it at 3200 K for 4.5 ps, cooled it to 1400 K in 9 ps and then to 100 K, and relaxed it. r²SCAN at 500 eV (PAW, Γ point, dipole correction) then relaxed it for up to 12 steps, towards 0.12 eV/Å. Atoms tagged 0 stayed where the potentials put them, and those tagged 2 moved as one body. The undoped stacks' and crystalline oxides' values were calculated beforehand in the DFT code, with the same PAW files. A threshold shift is the vacuum step of a blank, which is the same stack with a layer of HfO₂, less this stack's.", "check_against_measurements": "This method missed its check: for six elements, differences between mean shifts were 0.32 V off, where 0.25 was allowed and predicting no change gives 0.44. That supports a large change's direction, and not its size. The other quantities are unchecked. No measured shift was compared for Be. No measured shift was compared for Ga.", "limits": "There is no silicon channel, gate metal or fixed charge, and the layer was put at the interface by hand. The potentials have no explicit long-range electrostatics. PET-MAD's energies favour large dipoles more than r²SCAN's do, so it probably exaggerates differences between layers. The slab's free faces can set its gap. The melt's height is fixed by an assumed volume for each oxide, which the added thickness mostly repeats.", "note": "This is one small glass. Its step scatters from glass to glass by 0.6 to 1.2 V, depending on the layer, so only the mean of many is a prediction. A state's shares are as the DFT code divides it among the atoms, and another division would give other shares.", "zero_of_the_shifts": "The blank only adds HfO₂ to HfO₂, which should shift nothing, yet its vacuum step lies 0.26 ± 0.05 V from that of the stack with no layer, for an unknown cause. So the zero of these shifts is unsure by about that much, and those from the blank were mostly more negative than the measured ones.", "threshold_shift_of_all_cells_V": {"mean": 0.144, "standard_error": 0.078, "cells": 127, "mean_from_the_stack_with_no_layer": 0.412}, "r2SCAN": {"vacuum_step_hafnia_less_silica_eV": -2.191, "slab_gap_eV": 3.939, "highest_filled_state_shares": {"O": 0.95, "Si": 0.04, "Hf": 0.0, "Be": 0.0, "Ga": 0.0}, "lowest_empty_state_shares": {"O": 0.39, "Si": 0.0, "Hf": 0.61, "Be": 0.0, "Ga": 0.0}, "threshold_shift_V": 1.443, "largest_force_left_eV_per_angstrom": 0.107, "dopants": {"Be": {"effective_coordination_number": 3.07, "oxygen_bond_angstrom": 1.537, "share_of_its_oxygens_on_Si": 0.64, "share_of_its_oxygens_on_Hf": 0.29}, "Ga": {"effective_coordination_number": 4.02, "oxygen_bond_angstrom": 1.856, "share_of_its_oxygens_on_Si": 0.38, "share_of_its_oxygens_on_Hf": 0.38}}, "Si_O_Si_bridges": 41, "oxygens_on_one_Si": 15, "O_O_bonds": 0}, "structure_from_the_learned_potentials": {"cell_angstrom": [10.5, 10.5, 28.0], "elements": "O Si Si O Si Si O O O O O O O O Si Si O Si O O Si O Si O O O O O O O O O Si Si Si Si O Si O O O O O O O O O Si Si Si O O Si O Si Si Si O O Si O Si O O O O O O O O Si O O O O Hf O Hf Hf O O Hf O O Hf O O O O O O O O O Hf O O O O Hf Hf O Hf Hf Hf O O Hf O Hf O O Hf Hf Hf O Hf O Hf Hf O Hf O O O O O O O O O O O O Hf O O Hf O O Hf Hf O O O Be O O Be O Be Be O Ga O Ga Be O O Be O", "tags": "00111101010010011110101010000111100000111001111110000100010111100000100121211221211121122222111212121221122221222221121211111112212111122221121211111111111111111", "positions_angstrom": [[3.792, 8.636, 7.79], [7.759, 6.128, 6.057], [8.853, 1.146, 9.328], [5.363, 9.991, 12.738], [10.493, 8.807, 9.077], [2.15, 9.492, 11.259], [2.529, 9.743, 5.861], [4.156, 4.88, 9.975], [0.84, 8.974, 7.664], [9.656, 7.418, 9.054], [9.82, 1.981, 8.192], [0.315, 0.647, 6.172], [9.311, 2.452, 10.435], [5.934, 2.507, 5.766], [5.158, 8.145, 8.531], [5.69, 10.195, 14.38], [0.971, 1.922, 11.935], [3.158, 1.196, 9.183], [5.222, 2.415, 10.664], [5.305, 6.587, 8.149], [0.204, 5.217, 13.019], [7.894, 6.068, 7.668], [5.648, 6.331, 13.717], [7.062, 10.428, 5.72], [5.492, 4.906, 12.851], [6.581, 5.103, 5.608], [7.075, 1.338, 7.918], [5.059, 8.904, 5.483], [7.426, 7.683, 5.648], [5.263, 8.524, 10.151], [3.318, 8.512, 11.821], [7.377, 0.94, 10.119], [8.131, 3.691, 10.407], [0.003, 4.905, 6.196], [1.467, 10.311, 6.945], [2.9, 5.617, 5.99], [6.392, 8.9, 7.788], [5.436, 4.038, 6.074], [6.986, 6.113, 14.583], [5.668, 7.456, 12.572], [7.036, 3.323, 9.31], [0.161, 3.307, 6.042], [8.515, 2.015, 5.87], [7.756, 3.835, 11.917], [1.334, 9.972, 12.595], [0.347, 4.32, 11.712], [2.748, 2.67, 9.784], [5.609, 2.855, 15.293], [6.165, 1.836, 9.309], [7.073, 1.446, 6.3], [10.377, 5.223, 7.794], [4.625, 1.343, 8.498], [3.629, 8.592, 6.154], [8.832, 5.075, 9.969], [6.535, 8.962, 6.149], [9.963, 1.967, 6.572], [4.356, 5.309, 8.413], [3.442, 3.467, 12.203], [9.2, 5.596, 5.474], [3.938, 3.384, 10.607], [2.939, 0.142, 10.416], [4.937, 8.685, 11.787], [9.567, 10.162, 9.347], [1.372, 5.433, 5.522], [4.016, 4.548, 5.403], [2.956, 5.472, 7.615], [5.168, 4.098, 7.689], [2.117, 0.875, 8.019], [9.697, 0.385, 13.317], [3.246, 7.139, 5.582], [9.157, 5.873, 8.647], [5.407, 1.255, 15.016], [4.272, 7.407, 22.597], [4.236, 4.187, 18.878], [0.775, 10.221, 22.552], [6.07, 0.065, 18.539], [4.255, 8.965, 18.871], [0.774, 3.601, 21.062], [4.275, 8.853, 21.075], [1.201, 6.845, 15.445], [6.027, 5.016, 20.581], [2.323, 4.911, 18.479], [7.882, 9.064, 19.022], [9.53, 3.611, 16.696], [4.274, 3.6, 21.065], [6.887, 3.273, 14.311], [4.322, 1.003, 18.224], [6.026, 10.266, 20.591], [0.774, 4.967, 22.537], [7.772, 10.22, 22.552], [7.776, 4.968, 22.538], [2.525, 5.015, 20.582], [5.796, 6.582, 17.354], [0.636, 6.273, 18.351], [2.654, 10.443, 18.493], [7.772, 2.163, 22.593], [7.771, 3.78, 18.935], [7.772, 7.408, 22.596], [3.065, 6.423, 17.233], [6.023, 6.263, 22.168], [4.431, 8.147, 16.86], [4.272, 2.161, 22.596], [0.774, 8.854, 21.078], [0.544, 2.316, 16.405], [7.649, 7.627, 17.562], [2.525, 2.486, 20.78], [9.524, 7.74, 20.786], [7.774, 8.854, 21.076], [9.523, 10.267, 20.596], [6.113, 4.853, 18.418], [6.023, 7.74, 20.784], [2.524, 10.267, 20.593], [9.523, 6.261, 22.168], [9.522, 1.019, 22.177], [2.524, 6.262, 22.168], [0.802, 9.166, 18.927], [9.417, 4.933, 18.439], [0.774, 2.163, 22.592], [9.447, 10.398, 18.333], [6.024, 1.015, 22.174], [9.565, 4.658, 14.035], [0.857, 7.89, 17.232], [4.219, 3.62, 14.76], [2.51, 9.092, 16.945], [0.682, 3.799, 18.958], [0.198, 6.792, 12.951], [7.787, 0.993, 18.318], [9.523, 2.488, 20.782], [4.278, 10.219, 22.549], [8.742, 6.035, 16.703], [4.275, 4.966, 22.538], [9.474, 8.674, 17.126], [2.039, 3.961, 16.65], [9.679, 0.728, 16.318], [8.185, 4.637, 15.357], [9.525, 5.015, 20.58], [6.022, 2.487, 20.781], [7.773, 3.602, 21.063], [2.525, 7.741, 20.785], [7.795, 6.275, 18.968], [2.717, 5.457, 15.419], [2.524, 1.018, 22.175], [1.657, 4.737, 13.814], [0.774, 7.407, 22.596], [7.242, 9.881, 14.692], [0.306, 7.443, 14.31], [1.221, 1.93, 14.495], [1.078, 1.152, 17.958], [6.733, 3.923, 12.903], [6.224, 9.114, 17.167], [0.62, 0.959, 13.096], [4.357, 4.011, 13.279], [10.155, 8.788, 14.507], [1.841, 3.022, 13.082], [6.164, 3.638, 16.636], [8.979, 10.269, 14.893], [10.482, 9.541, 13.207], [1.075, 8.746, 10.299], [4.316, 6.436, 14.683], [0.068, 2.899, 11.222], [4.685, 9.18, 15.162]]}, "structure_after_r2SCAN": {"cell_angstrom": [10.5, 10.5, 28.0], "elements": "O Si Si O Si Si O O O O O O O O Si Si O Si O O Si O Si O O O O O O O O O Si Si Si Si O Si O O O O O O O O O Si Si Si O O Si O Si Si Si O O Si O Si O O O O O O O O Si O O O O Hf O Hf Hf O O Hf O O Hf O O O O O O O O O Hf O O O O Hf Hf O Hf Hf Hf O O Hf O Hf O O Hf Hf Hf O Hf O Hf Hf O Hf O O O O O O O O O O O O Hf O O Hf O O Hf Hf O O O Be O O Be O Be Be O Ga O Ga Be O O Be O", "tags": "00111101010010011110101010000111100000111001111110000100010111100000100121211221211121122222111212121221122221222221121211111112212111122221121211111111111111111", "positions_angstrom": [[3.792, 8.636, 7.79], [7.759, 6.128, 6.057], [8.686, 1.124, 9.21], [5.208, 9.934, 12.593], [10.406, 8.834, 9.018], [2.092, 9.468, 11.209], [2.529, 9.743, 5.861], [4.121, 4.882, 9.97], [0.84, 8.974, 7.664], [9.628, 7.415, 9.046], [9.82, 1.981, 8.192], [0.315, 0.647, 6.172], [9.149, 2.4, 10.38], [5.934, 2.507, 5.766], [5.158, 8.145, 8.531], [5.509, 10.064, 14.225], [0.849, 1.725, 11.736], [3.152, 1.172, 9.176], [5.17, 2.428, 10.677], [5.305, 6.587, 8.149], [0.194, 5.114, 12.76], [7.894, 6.068, 7.668], [5.507, 6.228, 13.65], [7.062, 10.428, 5.72], [5.287, 4.835, 12.759], [6.581, 5.103, 5.608], [7.075, 1.338, 7.918], [5.059, 8.904, 5.483], [7.426, 7.683, 5.648], [5.255, 8.488, 10.127], [3.214, 8.389, 11.679], [7.249, 0.884, 10.104], [8.061, 3.694, 10.375], [0.003, 4.905, 6.196], [1.467, 10.311, 6.945], [2.9, 5.617, 5.99], [6.392, 8.9, 7.788], [5.436, 4.038, 6.074], [6.861, 5.975, 14.484], [5.526, 7.386, 12.548], [6.954, 3.314, 9.294], [0.161, 3.307, 6.042], [8.515, 2.015, 5.87], [7.656, 3.92, 11.872], [1.308, 9.878, 12.588], [0.354, 4.148, 11.506], [2.719, 2.66, 9.706], [5.437, 2.676, 15.121], [6.099, 1.828, 9.328], [7.073, 1.446, 6.3], [10.377, 5.223, 7.794], [4.625, 1.343, 8.498], [3.629, 8.592, 6.154], [8.811, 5.051, 9.947], [6.535, 8.962, 6.149], [9.963, 1.967, 6.572], [4.356, 5.309, 8.413], [3.311, 3.364, 12.108], [9.2, 5.596, 5.474], [3.878, 3.38, 10.552], [2.944, 0.12, 10.413], [4.826, 8.599, 11.711], [9.403, 10.135, 9.2], [1.372, 5.433, 5.522], [4.016, 4.548, 5.403], [2.956, 5.472, 7.615], [5.168, 4.098, 7.689], [2.117, 0.875, 8.019], [9.571, 0.204, 13.123], [3.246, 7.139, 5.582], [9.157, 5.873, 8.647], [5.201, 1.101, 14.841], [4.08, 7.026, 22.357], [4.037, 3.837, 18.65], [0.582, 9.84, 22.312], [5.881, -0.336, 18.296], [4.098, 8.608, 18.644], [0.582, 3.22, 20.822], [4.082, 8.472, 20.835], [1.035, 6.61, 15.221], [5.834, 4.635, 20.34], [2.127, 4.568, 18.263], [7.683, 8.684, 18.78], [9.346, 3.308, 16.391], [4.081, 3.219, 20.824], [6.675, 3.124, 14.103], [4.162, 0.633, 17.981], [5.834, 9.885, 20.35], [0.581, 4.586, 22.297], [7.579, 9.84, 22.311], [7.584, 4.587, 22.297], [2.332, 4.634, 20.341], [5.59, 6.243, 17.171], [0.436, 5.915, 18.159], [2.496, 10.085, 18.254], [7.579, 1.782, 22.353], [7.597, 3.418, 18.707], [7.579, 7.027, 22.356], [2.837, 6.124, 17.084], [5.831, 5.882, 21.927], [4.256, 7.822, 16.55], [4.08, 1.78, 22.355], [0.582, 8.474, 20.837], [0.391, 2.029, 16.209], [7.46, 7.255, 17.317], [2.332, 2.105, 20.54], [9.332, 7.359, 20.545], [7.582, 8.473, 20.836], [9.33, 9.886, 20.355], [5.925, 4.518, 18.205], [5.831, 7.359, 20.544], [2.331, 9.886, 20.353], [9.331, 5.88, 21.927], [9.33, 0.638, 21.936], [2.331, 5.882, 21.927], [0.614, 8.829, 18.697], [9.223, 4.566, 18.193], [0.582, 1.782, 22.352], [9.246, 10.035, 18.091], [5.831, 0.634, 21.934], [9.521, 4.631, 13.78], [0.675, 7.538, 17.046], [4.049, 3.49, 14.644], [2.336, 8.738, 16.725], [0.482, 3.416, 18.693], [0.273, 6.681, 12.652], [7.59, 0.611, 18.092], [9.33, 2.107, 20.542], [4.085, 9.838, 22.309], [8.626, 5.72, 16.486], [4.082, 4.586, 22.297], [9.296, 8.336, 16.883], [1.841, 3.69, 16.41], [9.532, 0.431, 16.125], [8.124, 4.426, 15.048], [9.332, 4.634, 20.34], [5.83, 2.106, 20.541], [7.58, 3.221, 20.823], [2.332, 7.36, 20.545], [7.616, 5.91, 18.727], [2.552, 5.217, 15.266], [2.331, 0.637, 21.935], [1.579, 4.576, 13.616], [0.582, 7.026, 22.356], [7.058, 9.754, 14.528], [0.225, 7.267, 14.054], [1.042, 1.769, 14.295], [0.988, 0.832, 17.708], [6.5, 3.815, 12.709], [6.05, 8.742, 16.896], [0.489, 0.814, 12.95], [4.171, 3.926, 13.191], [9.96, 8.548, 14.237], [1.691, 2.854, 12.875], [5.993, 3.357, 16.48], [8.815, 10.03, 14.664], [10.398, 9.391, 13.031], [0.946, 8.843, 10.267], [4.198, 6.332, 14.677], [0.004, 2.744, 11.009], [4.492, 9.04, 14.963]]}, "run_times": ["melt and quench of 2 cells with the learned potential PET-MAD, 64 runs (161 atoms): 1,880 to 5,848 s each on 4 vCPUs (AMD EPYC, Intel Xeon).", "r²SCAN relaxation, 127 runs (161 atoms): 128 to 845 s each on 16 vCPUs (AMD EPYC, Intel Xeon).", "HSE06 single point, 4 runs (161 atoms): 317 to 617 s each on 16 vCPUs (AMD EPYC)."]}